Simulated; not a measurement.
{"formula": "KLi3GeO4", "space_group": "P-1", "property": "effective masses", "method": {"name": "r²SCAN without spin–orbit coupling or phonons, as the bare bands' conductivity masses, averaged over each edge's carriers at 300 K", "program": "The DFT code and BoltzTraP2 26.3.1", "known_error": "We have no test on bands as narrow as its holes', whose masses depend strongly on the functional, and whose real carriers often hop as small polarons, while in our tests the electrons' masses of 12 semiconductors were 8% off HSE06's."}, "notes": ["A carrier's mass is the harmonic mean over directions.", "The distance to the next band is the least at one k-point, among the states within 0.1 eV of the edge.", "Coordinates of k are in the reciprocal axes of the conventional cell.", "The remaining notes are on the crystal's structure and ground state.", "The gap in r²SCAN is typically 20 to 30% too narrow, by our tests."], "values": {"electron_mass_mₑ": 0.54, "electron_masses_by_direction_mₑ": {"at 3° from the normal to the bc plane": 0.52, "at 13° from [01−1]": 0.53, "at 4° from [011]": 0.56}, "electron_density_of_states_mass_mₑ": 0.53, "effective_density_of_conduction_states_at_300_K_per_cm3": 9.7e+18, "conduction_bottom_at": "Γ", "distance_to_the_next_conduction_band_eV": 1.31, "hole_mass_mₑ": 6.0, "hole_masses_by_direction_mₑ": {"at 21° from [1−11]": 5.4, "at 18° from the normal to the bc plane": 6.0, "at 7° from [011]": 6.9}, "hole_density_of_states_mass_mₑ": 6.5, "effective_density_of_valence_states_at_300_K_per_cm3": 4.1e+20, "valence_top_at": "near k = (0.13, 0.32, 0.5)", "distance_to_the_next_valence_band_eV": 0.01}, "structure": {"cell": {"a": 5.83, "b": 7.447, "c": 9.889, "alpha": 83.47, "beta": 76.48, "gamma": 79.65}, "sites": [["K", "2i", 0.0014, 0.3836, 0.3845], ["K", "2i", 0.0414, 0.1412, 0.128], ["Li", "2i", 0.1897, 0.4485, 0.8969], ["Li", "2i", 0.1959, 0.1755, 0.6465], ["Li", "2i", 0.1889, 0.9439, 0.3958], ["Li", "2i", 0.4305, 0.0478, 0.8761], ["Li", "2i", 0.4645, 0.5744, 0.3714], ["Li", "2i", 0.4763, 0.322, 0.1136], ["Ge", "2i", 0.1655, 0.7061, 0.1484], ["Ge", "2i", 0.4427, 0.7907, 0.6342], ["O", "2i", 0.1401, 0.2038, 0.8491], ["O", "2i", 0.1787, 0.7111, 0.3244], ["O", "2i", 0.19, 0.9352, 0.593], ["O", "2i", 0.1929, 0.4859, 0.0905], ["O", "2i", 0.3482, 0.6093, 0.7573], ["O", "2i", 0.363, 0.8376, 0.0343], ["O", "2i", 0.3813, 0.3265, 0.5093], ["O", "2i", 0.3934, 0.1037, 0.278]], "relaxed_in": "r²SCAN", "starting_structure": "a measured one from the Crystallography Open Database"}, "ground_state": {"method": "r²SCAN", "program": "dft", "energy_above_hull_meV_per_atom": 0, "magnetic_order": "none"}, "run_times": {"this_property": ["r²SCAN single point with band energies, 6 runs (36 atoms, 30 k-points): from 11 s (bands at 1 k-point) to 43 s (bands at 320 k-points) on 16 vCPUs (AMD EPYC), summing to 3.1 min.", "BoltzTraP2, band interpolation and Boltzmann transport (36 atoms, 13 bands, 571 irreducible k-points): 7 s on 4 vCPUs (Intel Xeon).", "Together these used 51 vCPU-minutes."]}}